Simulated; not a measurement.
{"formula": "NiMnSe2", "space_group": "P-3m1", "property": "surface energy and band edges", "of": {"face": "(1 0 -1 1)", "terminations": ["Se, with Mn at 0.19 Å beneath it as cut", "Ni, with Se at 1.23 Å beneath it as cut"]}, "method": {"name": "r²SCAN on a slab", "program": "dft"}, "notes": ["The slab's two sides differ, so its energy and stress are their means, and any pair of numbers is in the order of the terminations.", "The slab is bare and stoichiometric. A learned potential (PET-OMat) chose its cut.", "The remaining notes are on the crystal's structure and ground state.", "r²SCAN's large moments can open a gap in a chalcogenide or pnictide of Fe, Co or Ni that is really a metal, as FeSe is, though a real gap may also be over twice as wide.", "r²SCAN can choose the wrong magnetic order, or give one to a crystal that really has none."], "caution": "Some of these results are doubtful; see the notes after them.", "structure": {"cell": {"a": 3.727, "c": 5.924}, "sites": [["Ni", "1a", 0, 0, 0], ["Mn", "1b", 0, 0, 0.5], ["Se", "2d", "1/3", "2/3", 0.2335]], "relaxed_in": "r²SCAN", "starting_structure": "a calculated one from the Alexandria database", "slab": {"atoms": 32, "thickness_A": 22.7, "surface_cell": {"a": 3.73, "b": 7.0, "gamma": 74.6}}}, "values": {"mean_surface_energy_J_per_m2": null, "ionisation_energy_eV": null, "electron_affinity_eV": null}, "ground_state": {"method": "r²SCAN", "program": "dft", "energy_above_hull_meV_per_atom": 12, "magnetic_order": "ferrimagnetic"}, "notes_on_the_results": {"notes": ["As cut, the slab seems to have an electric field inside, from a polar cut or from charge that passes between its sides, and it wasn't relaxed. Another termination of this face needn't have one. Such a field tilts a slab's levels, and makes its energy depend on its thickness. So its figures are unreliable, and none is given as a value.", "The cut breaks 11.9 Ni–Se (2.56 Å) and 8.0 Mn–Se (2.67 Å) bonds per nm², besides 4.0 Ni–Mn (2.96 Å) contacts, for the two new faces together."], "on_the_method": {"known_error": "None applies, since it gives no value."}}, "run_times": {"this_property": ["The learned potential PET-OMat, first guess at the structure, which DFT may not use (4 atoms): 9 s on 4 vCPUs (AMD EPYC).", "The learned potential PET-OMat, screening and relaxations of candidate slabs, 3 runs (at most 96 atoms): from 27 s (1 face) to 3.3 min (12 faces) on 16 vCPUs (AMD EPYC), summing to 4.2 min.", "r²SCAN single point, 11 runs (spin-polarised): from 30 s (24 atoms, 18 k-points, cell with vacuum) to 9.4 min (32 atoms, 120 k-points, cell with vacuum) on 16 vCPUs, summing to 25 min.", "r²SCAN single point, 5 runs (spin-polarised): from 28 s (4 atoms, 440 k-points) to 2.9 min (4 atoms, 2,760 k-points) on 4 vCPUs (Intel Xeon), summing to 5.7 min.", "r²SCAN relaxation in a fixed cell, 7 runs (spin-polarised, cell with vacuum): from 18 s (28 atoms, 24 k-points, 2 steps) to 3.1 min (36 atoms, 50 k-points, 4 steps) on 16 vCPUs, summing to 9.3 min.", "r²SCAN single point with band energies, 2 runs (spin-polarised, cell with vacuum): 37 s (28 atoms, 40 k-points, bands at 33 k-points) and 7.5 min (64 atoms, 20 k-points, bands at 20 k-points) on 16 vCPUs.", "r²SCAN single point with band energies, 2 runs (4 atoms, bands at 1 k-point, spin-polarised): 9 s (144 k-points) and 11 s (288 k-points) on 4 vCPUs (Intel Xeon).", "HSE06 single point with band energies (4 atoms, 144 k-points, bands at 6 k-points, spin-polarised): 14 s on 16 vCPUs (AMD EPYC).", "HSE06 single point, 3 runs (spin-polarised, cell with vacuum): from 4.0 min (20 atoms, 15 k-points) to 40 min (48 atoms, 9 k-points) on 16 vCPUs (Intel Xeon), summing to 53 min.", "Together these used 27 vCPU-hours.", "These runs were for 4 cuts of its faces together."]}}